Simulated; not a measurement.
{"material": "amorphous Al₅₅Hf₄₅ oxynitride with 42% N", "nominal_atomic_percent": {"Al": 22.67, "Hf": 18.55, "N": 24.68, "O": 34.09}, "how_its_cells_were_made": "The learned potential PET-MAD-S 1.6 cooled 6 melts of about 99 atoms (starting temperature 3800 to 4400 K) at 84 to 98 K/ps, with its pressure corrected to DFT's, to 45% of their starting temperature, and then to 300 K in a few ps. VASP, in r²SCAN+rVV10 without spin, then relaxed each glass's atoms and volume at 0 K. Springs kept the hot anions from pairing. So fast a quench leaves more disorder than a real glass has, and the composition may really crystallise or unmix.", "cell": "Number 5 of 6. One cell's values scatter about the glass's.", "atoms_in_the_cell": {"Al": 23, "Hf": 19, "N": 25, "O": 35}, "structure": {"method": "A learned potential's quench, last relaxed in r²SCAN+rVV10 by our DFT code.", "cubic_cell_side_angstrom": 10.661, "positions_angstrom": {"Al": [[7.99, 4.2, 4.23], [4.47, 1.99, 7.17], [8.51, 9.12, 8.97], [3.47, 0.79, 0.98], [1.76, 4.34, 4.59], [6.95, 9.25, 5.95], [10.19, 6.15, 3.57], [10.2, 2.61, 4.51], [5.91, 0.45, 9.87], [6.1, 4.48, 7.78], [7.58, 1.06, 4.07], [2.15, 7.16, 5.28], [5.48, 9.04, 1.83], [7.47, 3.96, 10.28], [4.45, 8.42, 4.24], [3.78, 3.78, 9.69], [4.71, 7.34, 6.94], [8.4, 10.28, 1.06], [1.94, 10.27, 5.62], [7.2, 6.13, 5.68], [8.3, 1.29, 9.82], [1.63, 6.43, 0.01], [4.27, 0.83, 4.08]], "Hf": [[6.29, 5.9, 2.29], [5.93, 2.4, 1.86], [1.16, 8.55, 2.56], [9.7, 9.03, 5.93], [9.48, 6.05, 8.19], [1.35, 1.23, 2.72], [1.22, 8.53, 8.09], [1.41, 2.96, 7.4], [2.91, 3.69, 1.75], [4.55, 4.56, 5.16], [0.47, 3.9, 10.22], [9.29, 2.51, 1.74], [4.08, 9.92, 7.49], [8.95, 3.21, 7.05], [9.16, 6.85, 0.7], [8.29, 8.4, 3.38], [0.76, 0.29, 10.09], [3.58, 8.65, 10.29], [6.1, 6.83, 9.71]], "N": [[6.81, 2.25, 10.59], [5.26, 0.69, 8.19], [10.28, 8.12, 4.08], [8.0, 10.11, 4.72], [0.88, 2.94, 1.45], [7.56, 10.28, 10.02], [3.47, 0.77, 5.87], [10.62, 4.2, 8.06], [3.48, 1.74, 2.62], [5.2, 8.79, 5.91], [6.32, 5.18, 4.33], [8.17, 7.36, 9.48], [5.44, 3.39, 6.54], [2.49, 10.01, 9.0], [4.81, 10.33, 0.52], [9.64, 0.96, 0.42], [10.56, 6.02, 10.09], [2.44, 8.61, 6.4], [2.45, 4.73, 10.61], [5.23, 7.51, 0.68], [8.52, 5.01, 6.07], [1.8, 10.54, 1.16], [4.77, 8.13, 8.61], [10.32, 7.5, 7.16], [8.36, 6.41, 2.68]], "O": [[7.75, 7.71, 5.31], [7.51, 3.58, 2.51], [6.08, 6.16, 7.11], [0.37, 6.56, 2.02], [8.09, 9.36, 7.29], [7.2, 9.27, 1.93], [8.33, 2.5, 4.93], [1.05, 2.1, 9.27], [3.17, 4.6, 3.57], [1.54, 10.23, 3.91], [10.3, 9.5, 9.22], [7.73, 1.07, 2.25], [10.59, 2.32, 6.2], [3.33, 2.88, 8.26], [8.6, 1.74, 8.23], [9.17, 3.76, 0.14], [9.78, 4.22, 3.67], [3.76, 6.34, 5.8], [2.54, 4.02, 6.1], [10.03, 1.35, 3.31], [0.43, 10.28, 6.54], [4.57, 9.9, 3.28], [5.86, 1.63, 3.91], [5.2, 4.82, 9.29], [7.71, 4.39, 8.56], [0.98, 5.89, 4.74], [2.25, 7.25, 9.21], [3.9, 2.44, 0.25], [2.27, 7.8, 0.98], [7.22, 5.52, 0.41], [2.77, 7.84, 3.75], [5.07, 4.24, 1.8], [5.67, 7.64, 3.22], [1.29, 2.76, 4.15], [9.59, 8.82, 1.46]]}}, "density": {"method": "The volume that VASP's r²SCAN+rVV10 gave after the learned potential's quench.", "known_error": "It was 4% from the measured density (root mean square) in 45 oxide glasses and dense films.", "g_per_cm3": 6.75}, "thermal_conductivity": {"method": "Calculated by the harmonic theory of Allen and Feldman, in r²SCAN+rVV10 without spin, by our plane-wave PAW DFT code. That relaxed the cell's atoms again at its volume, to 0.003 eV/Å, and found its force constants by perturbation theory, at 500 eV and Γ. They were interpolated to 4×4×4 wavevectors, with the long-ranged forces of the Born charges. A mode's diffusivity sums its couplings to the others by the heat flux, and we gave that sum's delta function a Gaussian's standard deviation of 1.4 meV, which is four spacings of the lower half of the modes. The modes have Bose–Einstein statistics, and the structure is frozen at every temperature. Anharmonicity, the long free paths of sound waves, any electrons' heat and a film's interfaces are left out.", "known_error": "It usually reads low, and it failed its check on films. For about 55 bulk oxide glasses at room temperature, it gave a median 0.8 of the measured value, and 0.65 to 1.1 for eight in ten. About a quarter of those were measured as diffusivities, which we multiplied by our own heat capacities. For 19 oxide and nitride films the median was 0.8 too, but that range was 0.5 to 1.6, and it predicted the changes between one laboratory's films no better than assuming none. In–Zn and In–Ga–Zn oxides read 0.45 to 0.75, and no oxide of Hf or Zr could be checked. Other temperatures are nearly unchecked, and the cold values can be much lower still, as Si₃N₄'s was at 100 K.", "at_300_k_w_per_m_k": 0.796, "along_x_y_and_z_at_300_k_w_per_m_k": [0.79, 0.773, 0.825], "by_temperature_w_per_m_k": {"100 K": 0.325, "150 K": 0.483, "200 K": 0.615, "250 K": 0.718, "300 K": 0.796, "400 K": 0.898, "500 K": 0.956, "600 K": 0.992}}, "dielectric_response": {"method": "Perturbation theory in r²SCAN+rVV10 by our DFT code, on a shifted 2×2×2 mesh, with the ions' part from the harmonic modes at Γ. One soft mode can dominate that part in a cell.", "known_error": "These weren't themselves checked against measurements. In 356 oxide cells both constants were a median 2% above those of a method in VASP, whose static constant erred by about 25% against measured oxides. That one was 1.6 to 1.8 times too high for five of nine films with much La or Zr, and only 0.4 to 0.6 of the four highest measured constants, those of Nb₂O₅, SrTa₂O₆, LaLuO₃ and a bismuth borate.", "electronic_dielectric_constant": 4.62, "static_dielectric_constant": 17.5, "mean_born_charges_e": {"Al": 2.84, "Hf": 4.61, "N": -2.87, "O": -2.32}}, "run_times": ["r²SCAN+rVV10 relaxation, perturbation theory with a field and Allen–Feldman sums in our DFT code (102 atoms): 567 s on 16 vCPUs (AMD EPYC)."]}